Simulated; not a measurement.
{"formula": "Ta2Ni3Si", "space_group": "R-3m", "property": "Bader charges", "method": {"name": "r²SCAN, with Bader's analysis of the density", "program": "our DFT code", "known_error": "In our tests on over 100 crystals, our DFT code's and VASP's mean charges of an element differed by 0.01 e in the median, and by about 0.3 e at most, in perchlorates, where our DFT code's match a calculation with all the electrons."}, "notes": ["A Bader charge is not an oxidation state: in a salt it's usually smaller, and in an alloy it also counts how the atoms share the space.", "Our own script averages the atoms' charges, and gives any maximum of the density on a bond between two like atoms of a non-metal or metalloid to those atoms.", "Electrons between the atoms, as in an electride, count as an atom's unless the density has a maximum there.", "The values leave out spin–orbit coupling.", "The remaining notes are on the crystal's structure and ground state.", "r²SCAN can give a metal moments that are too large, or that the real one lacks, and can choose the wrong order."], "structure": {"cell": {"a": 4.819, "c": 11.47}, "sites": [["Ta", "6c", 0, 0, 0.3753], ["Ni", "9d", 0.5, 0, 0.5], ["Si", "3a", 0, 0, 0]], "relaxed_in": "r²SCAN", "starting_structure": "a calculated one from the Alexandria database"}, "values": {"mean_charges_e": {"Ta": 1.02, "Ni": -0.61, "Si": -0.21}, "mean_basin_volumes_Å3": {"Ta": 14.2, "Ni": 12.0, "Si": 12.7}}, "ground_state": {"method": "r²SCAN", "program": "our DFT code", "energy_above_hull_meV_per_atom": 14, "magnetic_order": "ferromagnetic"}, "run_times": {"this_property": ["Our DFT code, r²SCAN single point with Bader charges (6 atoms, 11×11×11 k-mesh, spin-polarised): 94 s on 4 vCPUs (Intel Xeon)."]}}